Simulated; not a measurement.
{"formula": "CsPHSe3", "space_group": "C2/m", "property": "effective masses", "method": {"name": "r²SCAN+rVV10 without spin–orbit coupling or phonons, as the bare bands' conductivity masses, averaged over each edge's carriers at 300 K", "program": "The DFT code and BoltzTraP2 26.3.1", "known_error": "In our tests against HSE06 with spin–orbit coupling, r²SCAN's mean masses were 8% off for the electrons of 12 semiconductors and 13% off for the holes of nine, which were mostly too light."}, "notes": ["A carrier's mass is the harmonic mean over directions.", "The distance to the next band is the least at one k-point, among the states within 0.1 eV of the edge.", "The remaining notes are on the crystal's structure and ground state.", "The gap in r²SCAN+rVV10 is typically 20 to 30% too narrow, by our tests."], "values": {"electron_mass_mₑ": 0.46, "electron_masses_by_direction_mₑ": {"along b": 0.29, "at 4° from a": 0.33, "at 4° from the normal to the ab plane": 6.7}, "electron_density_of_states_mass_mₑ": 0.84, "effective_density_of_conduction_states_at_300_K_per_cm3": 1.9e+19, "conduction_bottom_at": "Γ", "distance_to_the_next_conduction_band_eV": 0.1, "hole_mass_mₑ": 0.93, "hole_masses_by_direction_mₑ": {"at 6° from a": 0.63, "along b": 0.76, "at 6° from the normal to the ab plane": 3.2}, "hole_density_of_states_mass_mₑ": 1.1, "effective_density_of_valence_states_at_300_K_per_cm3": 2.7e+19, "valence_top_at": "Γ", "distance_to_the_next_valence_band_eV": 0.28}, "structure": {"cell": {"a": 13.003, "b": 7.499, "c": 6.767, "beta": 98.21}, "sites": [["Cs", "4i", 0.1867, 0, 0.7156], ["P", "4i", 0.4811, 0, 0.331], ["H", "4g", 0, 0.2643, 0], ["Se", "4i", 0.3162, 0, 0.2463], ["Se", "8j", 0.0613, 0.2558, 0.2502]], "relaxed_in": "r²SCAN+rVV10", "starting_structure": "a calculated one from the Alexandria database"}, "ground_state": {"method": "r²SCAN+rVV10", "program": "dft", "energy_above_hull_meV_per_atom": 0, "magnetic_order": "none"}, "run_times": {"this_property": ["r²SCAN+rVV10 single point with band energies, 6 runs (12 atoms, 30 k-points): from 6 s (bands at 53 k-points) to 33 s (bands at 320 k-points) on 16 vCPUs, summing to 2.2 min.", "BoltzTraP2, band interpolation and Boltzmann transport (12 atoms, 5 bands, 643 irreducible k-points): 33 s on 4 vCPUs (AMD EPYC).", "Together these used 37 vCPU-minutes."]}}